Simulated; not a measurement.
{"formula": "CeNiC2", "space_group": "Amm2", "property": "relaxed structure and ground state", "method": {"name": "r²SCANh", "program": "dft", "in_general": "The crystal is relaxed with density functional theory in a plane-wave PAW code, using r²SCANh, a hybrid of r²SCAN with a tenth of exact exchange, with spin. DFT starts from a learned potential's guess (PET-MAD or PET-OMat) where that lies near the starting structure, and from the starting structure too where the guess goes far. A few collinear magnetic orders are tried wherever a moment survives, and the relaxation keeps the starting symmetry unless such an order lowers it. All this is at 0 K, for perfectly ordered crystals, without zero-point energy, spin–orbit coupling, a Hubbard U or long-range dispersion forces. Here r²SCAN relaxes each crystal first and searches its magnetic orders. r²SCANh then relaxes it again on a coarser k-mesh, and its energy is corrected to the usual mesh by the change that r²SCAN shows between the two. That leaves an error of about 2 meV per atom in an insulator, and up to 20 in a metal. Where both functionals give a crystal no moments and a gap of over 0.15 eV, and r²SCAN shows that the coarser mesh displaces its structure, that is corrected in the same way.", "caveats": ["Elemental Ni's magnetic order and energy are in doubt, since its d orbitals have several states. In our tests in HSE06, a ferromagnet of lower symmetry lay 0.05 eV per atom below the cubic one that was compared.", "Elemental Ce has several states of the f electrons in r²SCANh, and we haven't checked that the lowest is found. So a formation energy is less sure than usual."]}, "notes": ["Ce's 4f electrons are in the valence. Functionals often place such levels poorly, and we haven't tested r²SCANh on them.", "r²SCANh began from r²SCAN's result, and ran on a coarser k-mesh. Its energy is corrected to the usual mesh by the change that r²SCAN shows between the two, which in a metal leaves it uncertain by 5 to 20 meV per atom.", "Elemental Ni's magnetic order and energy are in doubt, since its d orbitals have several states. In our tests in HSE06, a ferromagnet of lower symmetry lay 0.05 eV per atom below the cubic one that was compared.", "Elemental Ce has several states of the f electrons in r²SCANh, and we haven't checked that the lowest is found. So a formation energy is less sure than usual."], "structure": {"cell": {"a": 3.905, "b": 4.52, "c": 6.085}, "sites": [["Ce", "2a", 0, 0, 0], ["Ni", "2b", 0.5, 0, 0.3915], ["C", "4e", 0.5, 0.1499, 0.6986]], "relaxed_in": "r²SCANh", "starting_structure": "a calculated one from the Materials Project", "before_relaxation": {"space_group": "Amm2", "cell": {"a": 3.863, "b": 4.509, "c": 6.059}, "sites": [["Ce", "2a", 0, 0, 0], ["Ni", "2b", 0.5, 0, 0.3945], ["C", "4e", 0.5, 0.1526, 0.7037]]}}, "values": {"volume_Å3_per_atom": 13.42, "density_g_per_cm3": 6.89, "formation_energy_eV_per_atom": -0.391, "band_gap_eV": 0.0, "magnetic_order": "ferromagnetic", "net_spin_moment_μB_per_formula_unit": 1.27, "largest_atomic_spin_moment_μB": 1.01}, "notes_on_the_results": {"notes": ["Relaxed CeNiC₂: space group Amm2, 4 atoms in the primitive cell, 13.42 Å³ per atom, 6.89 g/cm³", "Neighbours: Ce has 8 C (4 at 2.76 and 4 at 2.79 Å), 6 Ni (4 at 3.06 and 2 at 3.08 Å) and 4 Ce at 3.79 Å. Ni has 4 C (2 at 1.97 and 2 at 1.99 Å) and 6 Ce (4 at 3.06 and 2 at 3.08 Å). C has 1 C at 1.36 Å, 2 Ni at 1.97 and 1.99 Å and 4 Ce (2 at 2.76 and 2 at 2.79 Å). The shortest Ni–Ni distance is 3.79 Å.", "Formation energy: −0.391 eV per atom, from double hcp Ce (space group P6_3/mmc, ferrimagnetic in the lowest state that our search found in r²SCANh; r²SCANh puts this form 228 meV per atom lower than fcc Ce), ferromagnetic fcc Ni (space group Fm-3m) and graphite (space group P6_3/mmc).", "Magnetism: undecided, since the states that were compared may fill their orbitals differently. The results here are for the one that ends lowest, which is ferromagnetic, with a net moment of 1.27 μB per formula unit (μ₀M = 0.276 T). That doubt is from r²SCAN's search. The moments within atomic spheres, whose radii are about 0.4 of each atom's shortest bond and so grow with it, are Ce 1.01 μB. r²SCAN searched the magnetic orders from ten collinear starts, and its best with opposed spins was then relaxed in r²SCANh too. In r²SCANh that lies 3.5 meV per Ce above parallel spins, give or take 80 on these k-meshes, which is too little to rank them.", "The d or f electrons can settle in several states. Started with a U on them, they end 30 meV per atom lower than from the usual start, before r²SCANh moves any atom, and that state is given. The U itself isn't in the result.", "r²SCAN had relaxed the crystal to 13.18 Å³ per atom.", "Band gap (r²SCANh): none, so it is a metal."]}, "run_times": {"this_calculation": ["r²SCAN single point, 14 runs: from 17 s (4 atoms, 576 k-points, light settings) to 7.1 min (8 atoms, 300 k-points, spin-polarised, light settings) on 4 vCPUs, summing to 21 min.", "r²SCAN single point, 6 runs (spin-polarised): from 16 s (16 atoms, 144 k-points, light settings) to 10 min (4 atoms, 4,050 k-points) on 16 vCPUs, summing to 13 min.", "r²SCAN relaxation (4 atoms, 672 k-points, spin-polarised, 7 steps): 2.9 min on 4 vCPUs (AMD EPYC).", "r²SCAN relaxation, 2 runs (spin-polarised): 43 s (8 atoms, 360 k-points, 6 steps) and 5.2 min (4 atoms, 4,032 k-points, 10 steps) on 16 vCPUs (AMD EPYC).", "r²SCANh single point, 4 runs (spin-polarised): from 3.2 min to 10 min (both of those: 4 atoms, 8×8×8 k-mesh) on 16 vCPUs, summing to 27 min.", "PBEsol+U single point, 4 runs (spin-polarised): from 4 s (4 atoms, 48 k-points) to 8 s (8 atoms, 32 k-points) on 4 vCPUs (AMD EPYC), summing to 21 s.", "PBEsol+U search for the lowest filling of the orbitals, 2 runs (spin-polarised, light settings): 6 s (4 atoms, 48 k-points) and 14 s (8 atoms, 32 k-points) on 4 vCPUs (AMD EPYC).", "r²SCANh relaxation, 2 runs (spin-polarised, 6 steps): 14 min (8 atoms, 256 k-points) and 19 min (4 atoms, 8×8×8 k-mesh) on 16 vCPUs (AMD EPYC).", "Together these used 23 vCPU-hours."]}}